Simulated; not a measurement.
{"formula": "LiInTe2", "space_group": "I-42d", "property": "the gap in a hybrid made for molecules, with unscreened exchange at long range", "method": {"name": "a long-range corrected hybrid, starting from the crystal as relaxed in r²SCAN+rVV10", "program": "dft", "settings": {"hybrid": "CAM-B3LYP"}, "run_in": "CAM-B3LYP", "as_run": ["The DFT code calculated the crystal as relaxed in r²SCAN+rVV10, with no atom moved, in CAM-B3LYP, which has 19% exact exchange at short range and 65% at long range, with parameters fitted to molecules."], "in_general": "CAM-B3LYP (Yanai et al., 2004) and LC-ωPBE (Vydrov and Scuseria, 2006) lack a crystal's screening. Spin–orbit coupling and zero-point motion are left out. Allowing for those, in our tests CAM-B3LYP's gaps were 1 to 3 eV too wide in semiconductors and main-group oxides, and LC-ωPBE's 4 to 5, reaching 5 and 7 with partly filled d shells. CAM-B3LYP was within about 1 eV in alkali halides and alkaline-earth fluorides. The DFT code gives the levels and the moments. Our own scripts find the band edges, taking levels between the k-mesh's points from a like hybrid of shorter range.", "caveats": ["Spin–orbit coupling, which is left out, may narrow this gap. In our tests on 257 tellurides, pooled over methods from PBE and r²SCAN to hybrids and G₀W₀, it took 0.2 eV off the gap in the median, and up to 0.6."]}, "notes": ["The DFT code calculated the crystal as relaxed in r²SCAN+rVV10, with no atom moved, in CAM-B3LYP, which has 19% exact exchange at short range and 65% at long range, with parameters fitted to molecules."], "values": {"band_gap_by_CAM-B3LYP_in_eV": 4.73}, "structure": {"cell": {"a": 6.441, "c": 12.598}, "sites": [["Li", "4a", 0, 0, 0], ["In", "4b", 0, 0, 0.5], ["Te", "8d", 0.2422, 0.25, 0.125]], "relaxed_in": "r²SCAN+rVV10", "starting_structure": "a calculated one from the Materials Project"}, "notes_on_the_results": {"notes": ["Band gap (CAM-B3LYP): 4.73 eV, direct, at Γ. Spin–orbit coupling, which is left out, may narrow this gap. In our tests on 257 tellurides, pooled over methods from PBE and r²SCAN to hybrids and G₀W₀, it took 0.2 eV off the gap in the median, and up to 0.6. r²SCAN+rVV10's own gap is 1.93 eV, and direct."]}, "run_times": {"this_calculation": ["CAM-B3LYP single point (8 atoms, 32 k-points): 44 s on 16 vCPUs (Intel Xeon).", "The DFT code, double-range-separated hybrid single point with band energies (8 atoms, 32 k-points, bands at 2 k-points): 59 s on 16 vCPUs (Intel Xeon).", "Together these used 27 vCPU-minutes."]}}